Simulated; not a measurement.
{"formula": "Ag4P2S7", "space_group": "C2/c", "property": "point defect", "of": {"defect": "interstitial Li"}, "method": {"name": "HSE06 supercell at one k-point, with the atoms held where r²SCAN left them after a search in PBEsol, and corrected for its size", "program": "VASP 6.6.1, with our DFT code for the band gap and the permittivities, and pydefect 0.10.1 for the correction"}, "notes": ["Charges from +1 to −1 were calculated, in a supercell of 78 atoms whose images lie 10.9 Å apart. There, at one mean-value k-point, away from Γ, VASP relaxed seven defect structures with PBEsol, and then, with r²SCAN, the best at each charge that the defect held. A relaxation stops, often at its first step in the second functional, once it is predicted to gain under 4 meV more in the first or 8 meV in the second, and that gain is counted. One that runs out of steps may have up to 50 meV left. The size correction (after Kumagai and Oba) uses a static permittivity of 8.6 to 11.7 by axis.", "Only its likeliest places were calculated, so a lower one may have been missed. Only the nearest neighbours are listed, so longer bonds may be left out.", "The remaining notes are on the crystal's structure and ground state.", "r²SCAN puts Cu's and Ag's filled d levels too high, so such a compound's gap is typically 0.6 to 1.1 eV too narrow, and can close."], "caution": "Some of these results are doubtful; see the notes after them.", "structure": {"cell": {"a": 10.881, "b": 6.547, "c": 16.333, "beta": 106.73}, "sites": [["Ag", "8f", 0.0394, 0.2153, 0.0538], ["Ag", "8f", 0.2421, 0.2084, 0.662], ["P", "8f", 0.1088, 0.1779, 0.8567], ["S", "4e", 0, -0.0024, 0.25], ["S", "8f", 0.0047, 0.3654, 0.5993], ["S", "8f", 0.1731, 0.064, 0.4359], ["S", "8f", 0.2439, 0.1786, 0.1766]], "relaxed_in": "r²SCAN", "starting_structure": "a measured one from the Crystallography Open Database"}, "values": {"host_band_gap_eV": 2.9, "stable_charges": [1], "further_charges_may_be_stable": true, "transition_levels": []}, "ground_state": {"method": "r²SCAN", "program": "our DFT code", "energy_above_hull_meV_per_atom": 0, "magnetic_order": "none"}, "notes_on_the_results": {"notes": ["VASP then ran HSE06 on two of the defect's structures and on the perfect cell, with the atoms held. Those are the states that were stable in r²SCAN or might become so, and the hybrid hasn't tested any other charge. The valence-band top is the perfect cell's highest level, moved by r²SCAN's step from its k-point to the true top, and the gap of 2.9 eV is HSE06's by our DFT code.", "The study in r²SCAN has these doubts. A charge more negative than 0 would be unusual for this defect, and isn't counted. Whether a charge more negative than +1 is stable isn't known, since that turns on an energy that this method can't give. The hybrid ran only on its structures, so a level beside a charge of −1 isn't settled here either.", "As the Fermi level rises through the gap, the defect's charge seems to go from +1 to −1. (+1/−1) isn't settled: at a charge of 0, the search for a trapped electron found only one that has at most a quarter of its orbital on any one atom, and whose depth this method can't give. Such a carrier can still be a small polaron that one atom shares with its neighbours. By r²SCAN or r²SCAN+rVV10, with the self-interaction taken out, most that we examined had over two thirds of their orbital on seven atoms. Whatever that state's energy, the charges +1 and −1 cross 2.26 eV above the valence-band top and 0.64 eV below the conduction-band bottom, so the donor level is at least that deep. The charge of −1 may not be stable at all, since the state at a charge of 0 may lie lower.", "Counting from the valence-band top, the study from r²SCAN's energies, in the same gap, has (+1/−1) unsettled at 2.16 eV. Not all of that study's levels are settled.", "At a charge of +1, it has 4 S at 2.35 to 2.59 Å, 1 Ag at 2.73 Å and 1 P at 2.83 Å. At a charge of −1, it has 3 S at 2.45 to 2.89 Å and 1 P at 2.88 Å.", "At a charge of −1 the defect has more electrons than its kind usually holds. The extra electrons may be trapped on the host's atoms beside it, and no run shows whether they would be lower if trapped far away.", "HSE06 often makes so wide a gap too narrow, by a few tenths of an eV or, in the widest, by over 2 eV, so levels may lie further from one edge or both than is given, and one just inside the true gap may be missed."], "on_the_method": {"known_error": "This sort of defect wasn't checked systematically, but donors' levels deeper than 0.1 eV were 0.3 eV from measured ones on average, and anion vacancies' 0.5 eV."}}, "run_times": {"this_property": ["Our DFT code, r²SCAN single point (26 atoms, 15 k-points): 15 s on 4 vCPUs (AMD EPYC).", "Our DFT code, HSE06 single point with band energies (26 atoms, 15 k-points, bands at 2 k-points): 4.5 min on 16 vCPUs (AMD EPYC).", "Our DFT code, r²SCAN single point with band energies (26 atoms, 36 k-points, bands at 4 k-points): 11 s on 16 vCPUs (AMD EPYC).", "Our DFT code, r²SCAN DFPT Γ-point phonons, permittivity and Born charges with their ground state (26 atoms, 32 k-points, further k-points of its own for the field's response): 2.5 min on 16 vCPUs (AMD EPYC).", "pydefect, finite-size charge corrections, 17 runs: 2 to 4 s each on 4 vCPUs, summing to 44 s.", "Its runs, timed or not, include those on the perfect crystal, and the semilocal search for the defect's structures."]}}